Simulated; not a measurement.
{"formula": "CsK2PdF5", "space_group": "P4/mbm", "property": "band gap under pressure", "method": {"name": "r²SCAN, from cells of slightly less and more volume with the shape and atoms relaxed, at 0 K", "program": "dft", "known_error": "In our tests of r²SCAN on nine mostly stiff crystals without moments, the gap's dE/d ln V was on average 1.0 eV from the measured one and its dE/dP 7 meV per GPa, though a soft crystal's error per GPa can be many times that."}, "notes": ["The remaining notes are on the crystal's structure and ground state.", "In our tests on compounds of Rh, Ir, Pd, Pt or Au with oxygen or a halogen, the gap in r²SCAN was typically 30 to 50% narrower than HSE06's, which may itself be too wide."], "caution": "Some of these results are doubtful; see the notes after them.", "structure": {"cell": {"a": 7.317, "c": 6.211}, "sites": [["Cs", "2a", 0, 0, 0], ["K", "4h", 0.1753, 0.6753, 0.5], ["Pd", "2d", 0, 0.5, 0], ["F", "2b", 0, 0, 0.5], ["F", "8k", 0.3681, 0.8681, 0.2269]], "relaxed_in": "r²SCAN", "starting_structure": "a calculated one from the Materials Project"}, "values": {"gap_slope_with_pressure_meV_per_GPa": 20.4, "gap_slope_with_log_volume_eV": -0.64, "least_direct_gap_slope_with_log_volume_eV": -0.66, "hydrostatic_bulk_modulus_GPa": 31.5}, "ground_state": {"method": "r²SCAN", "program": "dft", "energy_above_hull_meV_per_atom": 0, "band_gap_eV": 2.77, "magnetic_order": "none"}, "notes_on_the_results": {"notes": ["With 2% less and more volume (steps of 0.02 in ln V), and the shape and atoms relaxed, the pressure changes by +0.67 and −0.59 GPa, which is a bulk modulus of 31.5 GPa. Each 1% of volume changes a by 0.38% and c by 0.24%.", "The r²SCAN gap changes by +14 meV when squeezed and by −12 meV when stretched, so dE/d ln V is −0.64 eV and dE/dP is 20.4 meV per GPa.", "The gap stays direct, so the least direct gap has nearly the same slope.", "A slope of under 1 eV in the volume is within the method's error, so even its sign is unsure."]}, "run_times": {"this_property": ["r²SCAN relaxation in a fixed cell, 5 runs (18 atoms, 108 k-points): from 8 s (1 step) to 15 s (4 steps) on 16 vCPUs (AMD EPYC), summing to 58 s.", "r²SCAN single point with band energies, 3 runs (18 atoms, 36 k-points): from 21 s (bands at 23 k-points) to 24 s (bands at 32 k-points) on 4 vCPUs (AMD EPYC), summing to 69 s.", "Together these used 20 vCPU-minutes."]}}